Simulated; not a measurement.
{"formula": "Sc2WMn5B2", "space_group": "P4/mbm", "property": "relaxed structure and formation energy", "method": {"name": "r²SCAN", "program": "dft", "known_error": "On magnetic metals in our tests, it missed measured formation enthalpies by 0.08 eV per atom and volumes by 2% on average. Its competing phases and elements may have used any of our builds. Put on one zero, their energies agreed within 0.13 meV per atom in nine of ten, but about one magnetic run in fifty ended in another state."}, "notes": ["A learned potential took the relaxation's first steps, and DFT finished it. No distortion of lower symmetry was looked for, except any that an order of spins or orbitals brings, so the crystal may be unstable against one.", "The values with spin–orbit coupling rest on a further run, with no atom moved and the spins started along c. All the others leave it out.", "The hull is built from a list of measured and predicted phases of these elements, in the same method. Most of those were relaxed by a learned potential and then loosely by DFT, which in a few left the potential's cell as it was.", "In our tests the cohesive energies of 22 transition metals missed by 0.4 eV per atom on average, and a compound carries its elements' errors in proportion.", "The states at the Fermi level are averaged over about 0.1 eV.", "A label such as Mn1 counts that element's sites, in the structure's order.", "Our list of phases has no other structure of this formula, so none was compared.", "The magnetic orders were compared without spin–orbit coupling, which is strong on W, and can change which is lowest.", "r²SCAN can give a metal moments that are too large, or that the real one lacks, and can choose the wrong order."], "structure": {"cell": {"a": 9.084, "c": 3.114}, "sites": [["Sc", "4g", 0.1755, 0.6755, 0], ["W", "2a", 0, 0, 0], ["Mn", "2c", 0, 0.5, 0.5], ["Mn", "8j", 0.0682, 0.2191, 0.5], ["B", "4g", 0.3822, 0.8822, 0]], "relaxed_in": "r²SCAN", "before_relaxation": {"source": "a calculated one from the Alexandria database", "space_group": "P4/mbm", "cell": {"a": 9.055, "c": 2.997}, "sites": [["Sc", "4g", 0.1775, 0.6775, 0], ["W", "2a", 0, 0, 0], ["Mn", "2c", 0, 0.5, 0.5], ["Mn", "8j", 0.0663, 0.2195, 0.5], ["B", "4g", 0.3809, 0.8809, 0]]}}, "values": {"formation_energy_eV_per_atom": -0.212, "energy_above_hull_meV_per_atom": 107, "cohesive_energy_eV_per_atom": 4.67, "band_gap_eV": 0.0, "states_at_fermi_level_per_eV_per_atom": 0.49, "unenhanced_sommerfeld_coefficient_mJ_per_K2_per_mol_of_atoms": 1.15, "density_g_per_cm3": 7.37, "volume_Å3_per_atom": 12.85, "magnetic_order": "ferrimagnetic", "kind_of_order_is_decided_in_this_method": true, "net_moment_μB_per_formula_unit": 9.85, "formation_energy_with_spin_orbit_eV_per_atom": -0.21, "band_gap_with_spin_orbit_eV": 0.0, "states_at_fermi_level_with_spin_orbit_per_eV_per_atom": 0.5, "dimensions_of_bonding": 3, "is_polar": false, "nearest_neighbours_Å": {"Mn–B": 2.17, "W–Mn": 2.6, "Sc–B": 2.66}, "neighbours": {"Sc": "3 B (1 at 2.66 and 2 at 2.72 Å), 10 Mn (2 at 2.74, 4 at 2.83 and 4 at 2.87 Å), 2 Sc at 3.11 Å and 2 W at 3.35 Å", "W": "8 Mn at 2.60 Å, 2 W at 3.11 Å and 4 Sc at 3.35 Å", "Mn1": "4 B at 2.17 Å, 4 Mn at 2.63 Å and 4 Sc at 2.74 Å", "Mn2": "2 B at 2.20 Å (90° apart), 2 W at 2.60 Å, 4 Mn (1 at 2.63, 1 at 2.73 and 2 at 2.95 Å) and 4 Sc (2 at 2.83 and 2 at 2.87 Å)", "B": "6 Mn (2 at 2.17 and 4 at 2.20 Å) and 3 Sc (1 at 2.66 and 2 at 2.72 Å)"}, "lowest_mixture_of_other_formulas": [{"formula": "Sc6Mn23", "space_group": "Fm-3m", "share_of_atoms": 0.63, "formation_energy_eV_per_atom": -0.098, "structure_is_by_analogy": true}, {"formula": "Sc2WB6", "space_group": "R-3m", "share_of_atoms": 0.274, "formation_energy_eV_per_atom": -0.853, "structure_is_from": "our own calculations"}, {"formula": "W", "share_of_atoms": 0.07}, {"formula": "ScB2", "space_group": "P6/mmm", "share_of_atoms": 0.026, "formation_energy_eV_per_atom": -0.903, "structure_is_from": "the Materials Project"}], "energy_above_that_mixture_meV_per_atom": 107}, "notes_on_the_results": {"notes": ["The formation energy is relative to hcp Sc (ferromagnetic in r²SCAN, unlike the real metal; the moments lower that metal by about 40 meV per Sc atom), bcc W, antiferromagnetic δ-Mn (lower in r²SCAN than its usual form) and α-rhombohedral B."]}, "run_times": {"relaxation_and_ground_state": ["The learned potential PET-OMat, first guess at the structure, which DFT may not use (20 atoms): 9 s on 4 vCPUs (AMD EPYC).", "r²SCAN single point (20 atoms, 40 k-points, spin-polarised): 2.6 min on 4 vCPUs (Intel Xeon).", "r²SCAN single point, 2 runs (20 atoms, spin-polarised, light settings): 38 s (162 k-points) and 44 s (144 k-points) on 16 vCPUs (Intel Xeon).", "r²SCAN relaxation, 2 runs (spin-polarised, 7 steps): 41 s (20 atoms, 144 k-points) and 1.9 min (40 atoms, 72 k-points) on 16 vCPUs (Intel Xeon).", "r²SCAN single point (20 atoms, 162 k-points, light settings): 37 s on 4 vCPUs (Intel Xeon).", "r²SCAN single point, 75 runs (spin-polarised): from 9 s (20 atoms, 162 k-points, light settings) to 2.4 min (40 atoms, 72 k-points, light settings) on 16 vCPUs, summing to 47 min.", "r²SCAN single point with band energies (20 atoms, 352 k-points, bands at 114 k-points, spin-polarised): 69 s on 16 vCPUs (Intel Xeon).", "r²SCAN single point with density of states (20 atoms, 108 k-points, 864-point k-mesh for the density of states, spin-polarised): 77 s on 16 vCPUs (Intel Xeon).", "r²SCAN+SOC single point with density of states (20 atoms, 108 k-points, 864-point k-mesh for the density of states): 1.8 min on 16 vCPUs (Intel Xeon).", "Together these used 15 vCPU-hours."]}}